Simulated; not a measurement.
{"formula": "Ga2O3", "space_group": "C2/m", "property": "point defect", "of": {"defect": "H on O's site", "site": ["O", "4i", 0.4963, 0, 0.7562]}, "method": {"name": "DD-RSH-CAM supercell at one k-point, with the atoms relaxed from where r²SCAN left them after a search in PBEsol, and corrected for its size, with r²SCAN's changes of energy in a larger supercell of 160 atoms", "program": "VASP 6.6.1, with our DFT code for the band gap and the permittivities, and pydefect 0.10.1 for the correction", "known_error": "This sort of defect wasn't checked systematically, but donors' levels deeper than 0.1 eV were 0.4 eV from measured ones on average, and anion vacancies' 0.2 eV; those tests had no larger supercell and no relaxation in the hybrid. This method failed a later check on impurities of many sorts, though it would have passed without the cases in Ge. It missed 6 of 24 measured levels, and we allowed at most a fifth. With each missed one put at a band edge, it was off by 19% of the gap on average, and a guess of mid-gap by 28%. That leaves out 82 more, which it hadn't settled or hadn't been run for. Of the 17 in hosts other than Ge it missed 3, and was off by 14%, against that guess's 25%."}, "notes": ["Only the nearest neighbours are listed, so longer bonds may be left out. An element's sites are numbered in the order in which the structure lists them.", "In our tests on nine oxides of Zn, Cd or main-group metals, DD-RSH-CAM's gap was always wider than the measured one, by 0.7 eV on average. So this gap may be too wide, and levels may lie nearer one edge or both than is given.", "The remaining notes are on the crystal's structure and ground state.", "The gap in r²SCAN is typically 20 to 30% too narrow, by our tests."], "caution": "Some of these results are doubtful; see the notes after them.", "structure": {"cell": {"a": 12.255, "b": 3.039, "c": 5.808, "beta": 103.81}, "sites": [["Ga", "4i", 0.0905, 0, 0.2948], ["Ga", "4i", 0.3413, 0, 0.1855], ["O", "4i", 0.1642, 0, 0.6092], ["O", "4i", 0.1733, 0, 0.0635], ["O", "4i", 0.4963, 0, 0.7562]], "relaxed_in": "r²SCAN", "starting_structure": "a measured one from the Crystallography Open Database"}, "values": {"host_band_gap_eV": 5.73, "stable_charges": null, "transition_levels": [{"charges": "+1/-1", "above_valence_band_eV": null, "below_conduction_band_eV": null}]}, "ground_state": {"method": "r²SCAN", "program": "our DFT code", "energy_above_hull_meV_per_atom": 0, "magnetic_order": "none"}, "notes_on_the_results": {"notes": ["Charges from +1 to −1 were calculated, in a supercell of 80 atoms whose images lie 9.5 Å apart. There, at one mean-value k-point, away from Γ, VASP relaxed 35 defect structures with PBEsol, and then, with r²SCAN, the best at each charge that the defect held. A relaxation stops, often at its first step in the second functional, once it is predicted to gain under 4 meV more in the first or 8 meV in the second, and that gain is counted. One that runs out of steps may have up to 50 meV left. The size correction (after Kumagai and Oba) uses a static permittivity of 10.0 to 12.4 by axis. Each of three sites of O had its own search through the charges. The numbers here are for the site O3, on which the defect costs least in r²SCAN, to within 0.05 eV, at a charge of −1.", "VASP then relaxed the perfect cell and three of the defect's structures in DD-RSH-CAM, on the same lattice. The perfect cell's atoms moved by up to 0.05 Å, which gained 0.13 eV, and the defect's structures were given the same moves beforehand. The valence-band top is the perfect cell's highest level, moved by r²SCAN's step from its k-point to the true top. The gap of 5.73 eV is DD-RSH-CAM's by our DFT code on r²SCAN's structure, plus the 0.06 eV by which relaxing widened it at the cell's k-point. DD-RSH-CAM's share of exact exchange falls from 100% at short range to 26% at long range, which is the inverse of the crystal's electronic permittivity, and is half way between at 0.3 Å.", "With r²SCAN, VASP also relaxed the states that are stable or nearly so in a larger supercell, of 160 atoms whose images lie 12.2 Å apart, and corrected them likewise. That changed their energies by −0.01 eV at +1 and +0.16 eV at −1. DD-RSH-CAM wasn't run in that cell, and its energies at those charges are given the same changes.", "As the Fermi level rises through the gap, the defect's charge seems to go from +1 to −1. (+1/−1) isn't settled: at a charge of 0, the search for a trapped electron found only one that has at most a quarter of its orbital on any one atom, and whose depth this method can't give. Whatever that state's energy, the charges +1 and −1 cross 5.44 eV above the valence-band top and 0.29 eV below the conduction-band bottom, so the donor level is at least that deep. The charge of −1 may not be stable at all, since the state at a charge of 0 may lie lower.", "Counting from the valence-band top, the study from r²SCAN's energies, in HSE06's gap of 4.2 eV, has (+1/−1) unsettled at 4.13 eV.", "At a charge of +1, it has 2 Ga at 1.75 Å, where O had 3 Ga at 1.83 to 1.94 Å (of which 1 Ga is now 2.50 Å away), and lies 0.3 Å off the site. At a charge of −1, it has 1 Ga at 1.51 Å, where O had 3 Ga at 1.83 to 1.94 Å (of which 2 Ga are now 2.26 Å away), and lies 0.8 Å off the site.", "The defect's own relaxation in DD-RSH-CAM gained 0.04 eV at +1 and 0.11 eV at −1.", "The levels on the other sites are only for information, and are from r²SCAN's energies in the first supercell, counted from HSE06's valence-band top. On O1 it costs 0.17 eV less in mid-gap, and has (+1/0) shallow, about 0.03 eV from the conduction-band bottom by a hydrogen-like model. On O2 it costs 0.03 eV more in mid-gap, and has (+1/0) shallow, about 0.03 eV from the conduction-band bottom by a hydrogen-like model.", "These further numbers aren't settled. A state at a charge of 0 isn't counted, since a carrier is held only weakly or loosely, and a distortion that wasn't calculated might trap it. If it is counted, then by DD-RSH-CAM's own states, at +1, 0 and −1, (+1/0) lies 0.08 eV inside the conduction band, and the uncounted state at a charge of 0 misses being stable by 0.37 eV.", "The functionals r²SCAN and HSE06 agree that this defect can turn positive (a donor level), but not on whether it can also turn negative (an acceptor level): in r²SCAN it is stable at a charge of +1 and −1; in HSE06 at +1 and 0. A level counts here however deep it is, and needn't dope the crystal. In r²SCAN a state at a disputed charge isn't counted, so that difference may not be real. Further charges may be stable in each. The defect has no settled list of charges in DD-RSH-CAM. No level has a value in two of them. These results aren't independent: each hybrid starts from r²SCAN's structures and spins and tries no other charge, and r²SCAN takes HSE06's band edges."]}, "run_times": {"this_property": ["Our DFT code, r²SCAN DFPT permittivity and Born charges with their ground state (10 atoms, 96 k-points, further k-points of its own for the field's response): 20 s on 4 vCPUs (AMD EPYC 9R45).", "Our DFT code, RPA@r²SCAN dielectric matrix at one q-point with its ground state (10 atoms, 6 k-points, 943 empty bands, 150 eV screening cutoff): 6 s on 16 vCPUs (AMD EPYC).", "Our DFT code, DD-RSH-CAM single point (10 atoms, 72 k-points): 25 s on 16 vCPUs (AMD EPYC).", "Our DFT code, DD-RSH-CAM's screened stand-in single point with band energies (10 atoms, 72 k-points, bands at 5 k-points): 52 s on 16 vCPUs (AMD EPYC).", "Our DFT code, r²SCAN single point (10 atoms, 96 k-points): 14 s on 4 vCPUs (Intel Xeon).", "Our DFT code, HSE06 single point with band energies (10 atoms, 72 k-points, bands at 5 k-points): 32 s on 16 vCPUs (Intel Xeon).", "Our DFT code, r²SCAN single point with band energies (10 atoms, 200 k-points, bands at 4 k-points): 5 s on 4 vCPUs (Intel Xeon).", "Our DFT code, r²SCAN DFPT Γ-point phonons, permittivity and Born charges with their ground state (10 atoms, 96 k-points, further k-points of its own for the field's response): 20 s on 16 vCPUs (Intel Xeon).", "pydefect, finite-size charge corrections, 46 runs: 2 to 3 s each on 4 vCPUs (Intel Xeon), summing to 97 s.", "Its runs, timed or not, include those on the perfect crystal, and the semilocal search for the defect's structures."]}}